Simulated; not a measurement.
{"formula": "BaAs2O6", "space_group": "P6_3/mcm", "property": "orbital make-up of the electronic states", "method": {"name": "r²SCAN, with Löwdin's projections of the states", "program": "our DFT code", "known_error": "In our tests on 61 crystals, our DFT code and VASP agreed within 0.05 eV on a centre and 1 point on a share nine times in ten, but another choice of orbitals often changes a share by 10 to 60% of itself, and typically moves a centre by 0.1 eV, or by 0.3 for an early metal's d and 0.7 for a metal's p."}, "notes": ["Our DFT code projects the states on free atoms' orbitals, made orthogonal by Löwdin's method, and our own script averages over energy, so counts and shares are approximate.", "A shell's centre is the mean energy of the middle 80% of its filled states, over all its element's atoms, and its marks are the means around their 10% and 90% points. Its count includes its share of the bonds, so a formally empty shell has one too.", "What a shell has below the lowest energy that is counted, as in the 2s bands of N, O and F, is left out, so its count can be short.", "Energies are from the valence-band top, and states are counted down to −12 eV, or −17 for Ba 5p and As 4s. A shell may have gaps between its marks, so its centre is a mean and needn't be a level. Weight in a distant band can pull a mark far out, and the centre too.", "The shares of the highest filled and the lowest empty state are means over any states that are degenerate with them. Those within 0.3 eV can differ, since a flatter band nearby can outweigh that state.", "The empty d shell of Ba is projected on for the shares, and not for the counts.", "The d shell of Ba is wide enough to take in part of the neighbours' states, so its weight in the filled states can be too high.", "These states are calculated without spin–orbit coupling, which would split Ba 5p.", "The remaining notes are on the crystal's structure and ground state.", "The gap in r²SCAN is typically 20 to 30% too narrow, by our tests."], "caution": "Some of these results are doubtful; see the notes after them.", "values": {"filled_shells": {"Ba 5p": {"electrons_per_atom": 5.9, "centre_eV": -9.65, "lower_mark_eV": -10.0, "upper_mark_eV": -7.8}, "As 4s": {"electrons_per_atom": 0.7, "centre_eV": -9.07, "lower_mark_eV": -10.9, "upper_mark_eV": -6.8}, "As 4p": {"electrons_per_atom": 1.2, "centre_eV": -4.86, "lower_mark_eV": -6.6, "upper_mark_eV": -2.9}, "O 2p": {"electrons_per_atom": 5.0, "centre_eV": -2.1, "lower_mark_eV": -6.3, "upper_mark_eV": -0.3}}, "shares_within_0.3_eV_of_the_valence_band_top_percent": {"O 2p": 97, "Ba 5d": 1, "the rest": 2}, "shares_within_0.3_eV_of_the_conduction_band_bottom_percent": {"As 4s": 28, "O 2p": 28, "Ba 5d": 2, "the rest": 43}, "shares_of_the_highest_filled_state_percent": {"O 2p": 96, "the rest": 4}, "shares_of_the_lowest_empty_state_percent": {"As 4s": 26, "O 2p": 24, "Ba 5d": 1, "the rest": 48}}, "structure": {"cell": {"a": 4.899, "c": 11.703}, "sites": [["Ba", "2a", 0, 0, 0.25], ["As", "4d", "1/3", "2/3", 0], ["O", "12k", 0.3872, 0, 0.0891]], "relaxed_in": "r²SCAN", "starting_structure": "a calculated one from the Open Quantum Materials Database"}, "ground_state": {"method": "r²SCAN", "program": "our DFT code", "energy_above_hull_meV_per_atom": 0, "magnetic_order": "none"}, "notes_on_the_results": {"notes": ["The highest energy at which Ba 5p holds most of the states is −9.27 eV, with no empty range between that and the next filled states.", "The rest of the states lies in shells that aren't named, such as most elements' outer s, or in no orbital, as between the atoms. At the conduction-band bottom it is so large that the named shells are a poor description. Most metals' empty p shells aren't projected on, so their neighbours' counts and shares take in part of that weight."]}, "run_times": {"this_property": ["Our DFT code, r²SCAN single point with density of states, 2 runs (18 atoms, 108 k-points, 845-point k-mesh for the density of states): 12 to 14 s each on 16 vCPUs (AMD EPYC).", "Of these, the runs added for the analysis of the shells (methods run: r²SCAN) used 3.2 vCPU-minutes.", "Of these, the runs added for the analysis of the band edges (methods run: r²SCAN) used 3.7 vCPU-minutes.", "A calculation may also rest on runs that weren't added for it."]}}